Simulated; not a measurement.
{"formula": "NbS3", "space_group": "P-1", "property": "electronic permittivity and Born charges", "method": {"name": "HSE06 perturbation theory, with the ions held, on the structure from r²SCAN+rVV10", "program": "dft", "known_error": "In our tests of HSE06 on 19 crystals without moments, the electronic permittivity was typically 2% from the measured one, and at worst 35% too low."}, "notes": ["The structure's stability wasn't tested in HSE06."], "caution": "Some of these results are doubtful; see the notes after them.", "structure": {"cell": {"a": 4.995, "b": 6.754, "c": 9.184, "alpha": 90.07, "beta": 97.19, "gamma": 90.02}, "sites": [["Nb", "2i", 0.2137, 0.0973, 0.3447], ["Nb", "2i", 0.2167, 0.6492, 0.3537], ["S", "2i", 0.0244, 0.6229, 0.8126], ["S", "2i", 0.0352, 0.133, 0.837], ["S", "2i", 0.26, 0.3661, 0.544], ["S", "2i", 0.2651, 0.8856, 0.5633], ["S", "2i", 0.3662, 0.8678, 0.1564], ["S", "2i", 0.3779, 0.3764, 0.1857]], "relaxed_in": "r²SCAN+rVV10", "starting_structure": "a calculated one from the Materials Project"}, "values": {"electronic_permittivity": null, "refractive_index": null, "principal_refractive_indices": null, "birefringence": null, "reflectance_below_the_gap": null, "electronic_polarisability_Å3_per_formula_unit": null, "electronic_permittivity_tensor": null, "born_charges_e": null}, "ground_state": {"method": "r²SCAN+rVV10", "program": "dft", "energy_above_hull_meV_per_atom": 21, "magnetic_order": "none"}, "notes_on_the_results": {"notes": ["The numbers that follow are only as calculated, and are too unsure to count as results. The response to a field didn't converge with the k-points of our usual mesh, and no finer one was run.", "Electronic permittivity ε∞, with the ions held: principal values of 5.77, 8.31 and 11.63, with a mean of 8.57. Well below the gap and above the vibrations, the mean gives a refractive index of 2.927, and the birefringence is 1.008. Light that passes straight through the layers has indices of 2.882 and 3.410, which differ by 0.528.", "Born charges in e, as means over directions, with their range over an element's sites: Nb +1.81 to +1.99, S −1.34 to −0.28.", "Where the gap without exact exchange is narrow or closed, as it is here, HSE06's electronic permittivity can be far off.", "The remaining notes are on the crystal's structure and ground state.", "The crystal lies 21 meV per atom above another structure of this formula, one from the Materials Project in space group P2_1/m.", "In r²SCAN+rVV10, a gap as narrow as this crystal's is often half the real one, or less."]}, "run_times": {"this_property": ["HSE06 single point (16 atoms, 30 k-points): 75 s on 16 vCPUs (AMD EPYC).", "HSE06 DFPT permittivity and Born charges with their ground state (16 atoms, 30 k-points): 13 min on 16 vCPUs (AMD EPYC).", "Together these used 3.7 vCPU-hours."]}}